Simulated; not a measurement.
{"formula": "YAgW2O8", "space_group": "P-1", "property": "effective masses", "method": {"name": "r²SCAN without spin–orbit coupling or phonons, as the bare bands' conductivity masses, averaged over each edge's carriers at 300 K", "program": "The DFT code and BoltzTraP2 26.3.1", "known_error": "In our tests against HSE06 with spin–orbit coupling, r²SCAN's mean masses were 8% off for the electrons of 12 semiconductors and 13% off for the holes of nine, which were mostly too light."}, "notes": ["A carrier's mass is the harmonic mean over directions.", "The distance to the next band is the least at one k-point, among the states within 0.1 eV of the edge.", "Spin–orbit coupling on its heavy atoms can change the masses markedly.", "Coordinates of k are in the reciprocal axes of the conventional cell.", "The remaining notes are on the crystal's structure and ground state.", "r²SCAN puts Cu's and Ag's filled d levels too high, so such a compound's gap is typically 0.8 to 1.5 eV too narrow, and can close."], "structure": {"cell": {"a": 5.199, "b": 5.708, "c": 6.3, "alpha": 63.64, "beta": 68.54, "gamma": 87.55}, "sites": [["Ag", "1a", 0, 0, 0], ["Y", "1e", 0.5, 0.5, 0], ["W", "2i", 0.2609, 0.8208, 0.481], ["O", "2i", 0.1303, 0.1916, 0.3137], ["O", "2i", 0.2482, 0.7138, 0.2614], ["O", "2i", 0.2894, 0.5221, 0.7315], ["O", "2i", 0.3881, -0.0309, 0.7196]], "relaxed_in": "r²SCAN", "starting_structure": "a calculated one from the Materials Project"}, "values": {"electron_mass_mₑ": 1.9, "electron_masses_by_direction_mₑ": {"at 12° from [1−1−1]": 1.2, "at 21° from [11−1]": 1.6, "at 16° from [1−11]": 8.6}, "electron_density_of_states_mass_mₑ": 3.0, "effective_density_of_conduction_states_at_300_K_per_cm3": 1.3e+20, "conduction_bottom_at": "zone-boundary point k = (0, 0.5, 0.5)", "distance_to_the_next_conduction_band_eV": 0.62, "hole_mass_mₑ": 1.6, "hole_masses_by_direction_mₑ": {"at 25° from [10−1]": 0.88, "at 18° from [1−10]": 1.7, "at 10° from [111]": 5.0}, "hole_density_of_states_mass_mₑ": 1.8, "effective_density_of_valence_states_at_300_K_per_cm3": 6.1e+19, "valence_top_at": "zone-boundary point k = (0.5, 0, 0)", "distance_to_the_next_valence_band_eV": 1.16}, "ground_state": {"method": "r²SCAN", "program": "dft", "energy_above_hull_meV_per_atom": 51, "magnetic_order": "none"}, "notes_on_the_results": {"notes": ["The remaining notes are on the crystal's structure and ground state.", "The crystal lies 51 meV per atom above another structure of this formula, one from the Materials Project in space group C2/m."]}, "run_times": {"this_property": ["r²SCAN single point with band energies, 5 runs (12 atoms, 64 k-points): from 6 s (bands at 262 k-points) to 14 s (bands at 320 k-points) on 16 vCPUs (AMD EPYC), summing to 50 s.", "r²SCAN single point with band energies (12 atoms, 64 k-points, bands at 1 k-point): 5 s on 4 vCPUs (AMD EPYC).", "BoltzTraP2, band interpolation and Boltzmann transport (12 atoms, 2 bands, 707 irreducible k-points): 17 s on 4 vCPUs (AMD EPYC).", "Together these used 15 vCPU-minutes."]}}